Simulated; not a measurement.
{"formula": "Ca3Rh2Ge2", "space_group": "Pbcm", "property": "Bader charges", "method": {"name": "r²SCAN, with Bader's analysis of the density", "program": "our DFT code", "known_error": "In our tests on over 100 crystals, our DFT code's and VASP's mean charges of an element differed by 0.01 e in the median, and by about 0.3 e at most, in perchlorates, where our DFT code's match a calculation with all the electrons."}, "notes": ["Sites are numbered by element in the order of the structure's list, and are given only where an element's atoms differ by 0.05 e or more.", "A Bader charge is not an oxidation state: in a salt it's usually smaller, and in an alloy it also counts how the atoms share the space.", "Our own script averages the atoms' charges, and gives any maximum of the density on a bond between two like atoms of a non-metal or metalloid to those atoms.", "Electrons between the atoms, as in an electride, count as an atom's unless the density has a maximum there."], "structure": {"cell": {"a": 5.727, "b": 7.763, "c": 13.516}, "sites": [["Ca", "4d", 0.1336, 0.2362, 0.25], ["Ca", "8e", 0.3605, 0.6071, 0.599], ["Rh", "8e", 0.1367, 0.5278, 0.0905], ["Ge", "4c", 0.1047, 0.25, 0], ["Ge", "4d", 0.3484, 0.5855, 0.25]], "relaxed_in": "r²SCAN", "starting_structure": "a calculated one from the Alexandria database"}, "values": {"mean_charges_e": {"Ca": 1.35, "Rh": -1.18, "Ge": -0.84}, "charges_of_unlike_sites_e": {"Ge1": -0.4, "Ge2": -1.28}, "mean_basin_volumes_Å3": {"Ca": 14.4, "Rh": 26.2, "Ge": 27.3}}, "ground_state": {"method": "r²SCAN", "program": "our DFT code", "energy_above_hull_meV_per_atom": 0, "magnetic_order": "none"}, "run_times": {"this_property": ["Our DFT code, r²SCAN single point with Bader charges (28 atoms, 150 k-points): 53 s on 16 vCPUs (Intel Xeon)."]}}